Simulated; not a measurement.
{"film": "amorphous In–Ga–Mg oxide (In:Ga:Mg = 1:1:1)", "atoms_in_a_cell": {"In": 22, "Ga": 22, "Mg": 22, "O": 88}, "method": "Plane-wave PAW calculations in our DFT code, on periodic amorphous cells of 52 to 72 metal atoms, which a learned potential quenched and r²SCAN relaxed. The other methods are single points there, and the nuclei are at rest. DD-PBE0 has 1/ε∞ of exact exchange, and HISS is a double range-separated hybrid. DD-RSH-CAM has Thomas and Fermi's range here, counting any filled outer d shells, which isn't fitted to ε(q) as the published method's is. In the gaps that share is 0.3 and that range 1.25 Å⁻¹, while for ε∞ DD-PBE0's share is 1.11 over r²SCAN's ε∞ of the cell. The structures are from the one k-point (¼, ¼, ¼), and the levels and masses from a 2×2×2 mesh that includes Γ. Permittivities are by perturbation theory, with the field on a shifted 2×2×2 mesh in r²SCAN, and at that one k-point in DD-PBE0, which lowered a hybrid's ε∞ by 1% in a cell of InGaZnO₄. The middle of the smooth cutoff is at 540 eV, or 510 in the hybrids and 570 in TASK, and the ageing's trials were at 330.", "film's_making": "The film is modelled by 6 cubic and periodic cells of 154 atoms, with no surface and no hydrogen of their own. They're fully oxidised (In at +3, Ga at +3, Mg at +2), so no cation dopes them, and they have no carriers. A learned potential cooled each from a melt, at 30 K/ps from 1,900 to 700 K, at no pressure. Its cations began mixed at random, and cells so small can't show whether they would separate. r²SCAN relaxed the cells to zero pressure, though a cube keeps a shear stress, mostly of 1 to 2 GPa, and aged them: it put a vacancy (neutral, and +2) or a proton at each O, or a hydride beside each metal atom, relaxed, undid that and relaxed again, and kept forms that were over 0.04 eV lower with no O–O or metal–metal bond. A wider search can still find lower ones. A sputtered or ALD film isn't made so, and its structure may differ.", "definitions": "The gap is from the highest filled level to the lowest empty one. The former is a localised tail state, so it isn't a Tauc gap. An edge's zero is the electrostatic potential within 0.5 Å of the O nuclei, less the free atom's, as a mean. It depends on the PAW datasets, so only changes between films in one method mean anything. Those aren't band offsets, since the zero moves with O's neighbours, as a core level does. The mass is the mean of three at the conduction band's minimum, with no carriers. The ions' part is harmonic and at fixed strain, and one soft mode can raise it greatly, so a film's is its cells' median. A metal atom is bonded to each O within 2.65 Å for In, 2.4 Å for Ga and 2.65 Å for Mg. The number of atoms that a state is spread over is the inverse of the sum of their shares' squares. Bragg strength is the mean of the three largest |⟨exp(ik·r)⟩|², and crystal-like atoms are counted by Steinhardt's q₆, each for the more ordered of the cations and the anions. A cell that passed 0.35 or 25% was dropped.", "known_errors": "The following tests are of the same methods in amorphous In–Ga–Zn oxides, and not in this film. In one cell of InGaZnO₄, Γ alone gave gaps within 0.05 eV (1.1%) of this mesh's in r²SCAN, TASK, HSE06, PBE0, DD-RSH-CAM and G₀W₀, and finer meshes raised r²SCAN's ε∞ by 0.4%. G₀W₀'s gap there, at Γ, was 21% wider from HSE06 than from r²SCAN. Before any ageing, eight cells of InGaZnO₄ that were three times as large had mean gaps at Γ 11 ± 4% narrower in r²SCAN and 7 ± 2% in HSE06 than eight of 168 atoms (with standard errors). So the gap isn't converged in size, probably since a larger cell holds a deeper tail state. In r²SCAN those cells were 1.3 ± 0.8% denser, and their mean bonds 0.1 to 0.2% longer. For ten cells drawn at random across the films, r²SCAN in VASP (at 600 eV, with its own PAW datasets) gave gaps at Γ 1.2 to 2.7% narrower than our DFT code's, and pressures of 0.8 to 1.1 GPa, which our DFT code's stiffnesses turn into 0.8 to 1.2% more volume. With harder datasets, at 750 eV and Γ alone, one of them had −0.6 GPa.", "lab_check": "Measured amorphous oxides with Sn, Si or Mg were compared with the nearest of our films, or with a mean of two. Films with W, Al, Hf or any other added cation weren't checked, nor were any masses, edges or permittivities. Four densities, of In–Si and In–Sn oxides, were 7.2% off in r²SCAN (root mean square), and their changes by 60% of the measured ones, which misses our bars of 5 and 50%. In–Si's three were 5 to 9% too high and In–Sn's 4% too low, but they were measured in different ways. With no bar set, ours were 16 and 21% denser than an ALD Sn–Zn oxide and SnO₂ from solution. The peaks of nine In–O, Sn–O and Zn–O bond lengths were 0.8% off (root mean square), within our bar of 2%. Against six measured gaps of oxides with Sn or Mg, HSE06's were 17 to 45% too narrow (31% on average), which misses our bar of 15%, r²SCAN's 63% and TASK's 36%, while DD-RSH-CAM's were on average 18% too wide. HISS's and DD-PBE0's were 12 and 15% off, either way (root mean squares). No method gave the changes from film to film better than guessing none, though the papers' ways of reading a gap differ by about as much as their films do. A measured gap is an extrapolated onset, which leaves out the tail states that set these.", "cell": 4, "structure_in_r²SCAN": {"cube's_side_Å": 12.4633, "positions_Å": ["In 9.600 6.373 10.467", "In 4.830 3.700 9.197", "In 7.116 12.262 1.914", "In 9.341 4.236 4.052", "In 1.629 2.924 9.418", "In 1.006 1.795 5.178", "In 2.509 6.454 10.102", "In 1.127 8.706 7.450", "In 5.572 6.381 2.826", "In 6.629 3.023 2.881", "In 4.378 2.888 5.973", "In 2.901 5.832 6.888", "In 4.205 11.402 0.141", "In 6.388 5.072 12.053", "In 7.410 2.698 6.952", "In 0.603 10.055 2.106", "In 5.679 1.986 12.069", "In 4.309 0.725 3.401", "In 12.409 3.603 2.192", "In 12.183 4.955 11.581", "In 12.241 5.398 4.973", "In 7.183 9.364 3.843", "Ga 11.727 0.875 0.848", "Ga 9.348 9.724 11.371", "Ga 2.800 0.058 6.958", "Ga 1.647 0.432 2.182", "Ga 2.903 4.218 12.450", "Ga 6.678 6.136 8.452", "Ga 0.035 12.363 8.354", "Ga 3.998 8.995 2.676", "Ga 9.551 7.325 4.038", "Ga 5.697 0.613 8.154", "Ga 1.827 7.936 4.398", "Ga 3.204 0.350 9.959", "Ga 10.639 9.684 8.646", "Ga 11.951 8.360 12.136", "Ga 12.266 5.409 8.391", "Ga 2.206 9.743 10.324", "Ga 9.485 5.053 7.341", "Ga 9.370 1.639 2.101", "Ga 9.340 0.472 11.476", "Ga 11.379 12.002 3.869", "Ga 6.779 8.087 10.771", "Ga 9.007 10.447 6.015", "Mg 9.197 3.837 0.188", "Mg 6.634 9.441 0.933", "Mg 10.570 2.614 9.191", "Mg 6.940 5.385 5.478", "Mg 2.829 3.663 3.599", "Mg 8.853 0.037 8.549", "Mg 9.939 9.766 2.001", "Mg 11.727 6.750 2.297", "Mg 5.165 10.793 5.447", "Mg 6.850 10.066 8.049", "Mg 1.992 6.197 1.700", "Mg 4.944 7.905 5.945", "Mg 1.791 10.892 4.937", "Mg 6.602 11.363 10.658", "Mg 4.253 8.712 8.604", "Mg 12.213 11.183 11.410", "Mg 10.398 0.831 6.232", "Mg 8.413 7.182 1.088", "Mg 7.841 3.088 9.904", "Mg 11.409 9.178 5.232", "Mg 4.002 7.703 12.463", "Mg 7.259 0.353 5.072", "O 12.286 3.565 8.684", "O 5.104 9.235 4.143", "O 7.282 10.840 5.565", "O 5.258 9.559 7.019", "O 6.915 11.895 8.740", "O 3.755 7.222 2.105", "O 7.999 8.693 12.135", "O 8.610 3.415 2.217", "O 2.580 1.890 6.611", "O 8.053 10.369 2.227", "O 11.736 11.011 9.370", "O 9.881 7.762 2.233", "O 8.427 5.712 12.296", "O 2.409 1.585 3.588", "O 0.908 9.225 5.419", "O 10.754 9.855 0.126", "O 9.025 10.396 7.861", "O 6.109 9.523 9.873", "O 0.671 5.870 6.832", "O 11.539 1.264 4.745", "O 8.505 0.831 0.607", "O 8.497 0.898 6.622", "O 5.586 6.485 4.818", "O 2.521 7.417 8.263", "O 6.330 2.142 8.977", "O 3.041 7.582 5.671", "O 5.761 1.177 6.350", "O 0.789 3.653 4.173", "O 3.467 11.761 5.394", "O 4.809 2.736 3.917", "O 10.435 4.487 5.874", "O 8.661 11.319 10.804", "O 7.516 3.526 4.947", "O 4.014 12.319 8.328", "O 4.586 3.781 11.730", "O 7.383 3.149 11.828", "O 9.047 1.487 9.994", "O 5.680 4.025 7.128", "O 2.315 10.042 8.525", "O 8.297 6.045 4.096", "O 2.323 9.461 3.285", "O 10.742 2.598 1.078", "O 5.724 1.471 1.617", "O 11.051 4.970 3.147", "O 8.075 1.076 3.379", "O 0.474 6.112 9.960", "O 7.876 5.869 7.074", "O 7.802 7.142 9.591", "O 6.494 4.808 9.786", "O 5.877 11.954 3.746", "O 6.073 4.748 1.734", "O 0.814 11.862 3.560", "O 11.251 7.293 4.649", "O 1.098 6.547 3.503", "O 0.399 8.153 1.296", "O 11.338 10.105 3.322", "O 0.587 11.714 0.848", "O 4.965 0.316 11.055", "O 10.321 4.178 10.916", "O 8.973 8.899 4.912", "O 0.635 9.405 11.180", "O 2.811 6.105 12.145", "O 11.162 0.363 11.661", "O 11.025 6.829 11.933", "O 10.642 0.206 2.284", "O 3.431 8.389 10.641", "O 1.357 0.741 9.373", "O 10.099 8.680 10.077", "O 2.679 4.287 1.791", "O 11.530 8.922 7.277", "O 3.509 2.174 9.753", "O 6.318 11.232 0.204", "O 1.454 3.679 11.399", "O 8.936 3.498 8.230", "O 0.753 1.822 1.405", "O 4.502 9.463 0.963", "O 0.996 12.093 6.699", "O 3.167 4.457 5.408", "O 10.982 0.916 8.062", "O 2.998 4.722 8.832", "O 0.224 5.344 1.090", "O 3.309 12.185 1.813", "O 5.153 6.950 7.883", "O 5.746 7.075 11.894", "O 6.875 7.926 2.216", "O 10.507 5.982 8.533", "O 2.755 11.361 11.083", "O 10.493 11.368 5.490"], "greatest_shear_stress_from_being_held_cubic_GPa": 1.5}, "network_in_r²SCAN": {"percent_of_atoms_by_their_number_of_bonds": {"In": {"4": 14, "5": 50, "6": 36}, "Ga": {"4": 77, "5": 23}, "Mg": {"4": 14, "5": 64, "6": 23}, "O": {"3": 38, "4": 61, "5": 1}}, "bonds'_quartiles_Å": {"In–O": [2.094, 2.136, 2.202], "Ga–O": [1.829, 1.863, 1.901], "Mg–O": [2.002, 2.06, 2.158]}, "percent_of_linked_polyhedra_that_share": {"a corner": 77, "an edge": 22, "a face": 1}, "radius_of_a_cell's_widest_void_to_the_nuclei_Å": 2.6, "Bragg_strength": 0.17, "percent_of_crystal-like_atoms": 1, "mean_Bader_charges_e": {"In": 1.91, "Ga": 1.93, "Mg": 1.75, "O": -1.4}}, "edge_states_in_HSE06": {"highest_filled": {"atoms_that_it_is_spread_over": 4, "percent_on": {"In": 3, "Ga": 0, "Mg": 1, "O": 95}}, "lowest_empty": {"atoms_that_it_is_spread_over": 124, "percent_on": {"In": 26, "Ga": 11, "Mg": 9, "O": 54}}}, "warnings_on_these_values": ["permittivities: soft_polar_mode", "DD-PBE0's ε∞: coarse_field_mesh"], "values": {"gap, in eV": {"r²SCAN": 1.87, "TASK": 2.94, "HSE06": 2.9, "HISS": 3.84, "DD-PBE0": 4.09, "DD-RSH-CAM": 4.81}, "valence edge against a reference at the O atoms, in eV": {"r²SCAN": -10.48, "TASK": -11.06, "HSE06": -11.24, "HISS": -12.3, "DD-PBE0": -12.01, "DD-RSH-CAM": -12.76}, "conduction edge against a reference at the O atoms, in eV": {"r²SCAN": -8.61, "TASK": -8.12, "HSE06": -8.33, "HISS": -8.46, "DD-PBE0": -7.92, "DD-RSH-CAM": -7.95}, "electron's effective mass, in m₀": {"r²SCAN": 0.293, "TASK": 0.367, "HSE06": 0.308}, "optical permittivity ε∞": {"r²SCAN": 3.63, "DD-PBE0": 3.3}, "ions' part of the static permittivity": {"r²SCAN": 8.4}, "density, in g/cm³": {"r²SCAN": 5.15}, "mean In–O bond, in Å": {"r²SCAN": 2.167}, "mean Ga–O bond, in Å": {"r²SCAN": 1.875}, "mean Mg–O bond, in Å": {"r²SCAN": 2.099}, "mean number of bonds of In": {"r²SCAN": 5.23}, "mean number of bonds of Ga": {"r²SCAN": 4.23}, "mean number of bonds of Mg": {"r²SCAN": 5.09}, "mean number of bonds of O": {"r²SCAN": 3.64}}, "ageing_in_r²SCAN": {"trials": 330, "distinct_lower_forms_found,_summed_over_their_rounds": 0, "lower_forms_taken": 0, "each_cell's_fall_in_energy_eV": [0.0], "like_trials_afterwards_at_random_sites": 24, "falls_of_over_0.04_eV_in_those": []}, "note_on_the_runs": "A run of the ageing, or of its test, holds up to about 50 relaxations, of which only the longest gives the steps and atoms below. A figure in a warning there is one run's.", "run_times": ["anneals by molecular dynamics, and relaxations with a learned potential, and not DFT, 3 runs (154 atoms): 44 to 346 s each on one shared H100.", "r²SCAN relaxation of the atoms and the volume, in our DFT code (154 atoms): 78 s on 16 vCPUs (Intel Xeon).", "rough r²SCAN relaxations that age the cell, in our DFT code, 110 runs (153 to 155 atoms): 158 to 2,042 s each on 8 vCPUs (AMD EPYC, Intel Xeon).", "permittivities by perturbation theory, in r²SCAN and then DD-PBE0, in our DFT code (154 atoms): 69 s on one H100.", "single points in r²SCAN, TASK, HSE06, HISS, DD-PBE0, DD-RSH-CAM, with the search for lower states, in our DFT code (154 atoms): 150 s on one H100.", "effective masses by perturbation theory, in r²SCAN, TASK and HSE06, in our DFT code (154 atoms): 22 s on one H100.", "r²SCAN relaxations that test the cell's ageing, in our DFT code (153 atoms): 1,468 s on 16 vCPUs (AMD EPYC)."]}